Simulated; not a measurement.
{"formula": "Bi2OSe2", "space_group": "Ibam", "property": "band gap", "method": {"name": "HSE06, without phonons or spin–orbit coupling, but for the values that name the coupling", "program": "dft", "known_error": "In our tests on 56 compounds of Tl, Pb or Bi, HSE06 without spin–orbit coupling missed the measured gap by 0.5 eV on average, and was usually too wide."}, "notes": ["HSE06's band edges were sought on its k-mesh, at points where the ground state's bands lie at or near their edges, and where its own levels pointed to a narrower gap. So a place that symmetry doesn't fix is usually taken from those bands, and is only rough.", "The change that spin–orbit coupling makes to the gap is from HSE06 made self-consistent with it.", "In our tests on 16 gaps under 4 eV, HSE06 with the coupling was 0.2 eV narrower than measured on average, and it can be 1 eV narrower in an ionic crystal.", "Coordinates of k are in the reciprocal axes of the conventional cell."], "caution": "The crystal's structure or ground state is in some doubt; see the notes after the results.", "values": {"band_gap_eV": 1.66, "gap_type": "indirect", "valence_top_at": "near k = (0, 0, 0.33)", "conduction_bottom_at": "near k = (0.46, 0, 0)", "least_direct_gap_eV": 1.71, "least_direct_gap_at": "near k = (0.46, 0, 0)", "band_gap_with_spin_orbit_eV": 1.15, "least_direct_gap_with_spin_orbit_eV": 1.2}, "structure": {"cell": {"a": 7.041, "b": 11.72, "c": 5.87}, "sites": [["Bi", "8j", 0.2162, 0.0893, 0], ["O", "4a", 0, 0, 0.25], ["Se", "8j", 0.1518, 0.3676, 0]], "relaxed_in": "r²SCAN", "starting_structure": "a calculated one from the Alexandria database"}, "ground_state": {"method": "r²SCAN", "program": "dft", "energy_above_hull_meV_per_atom": 102, "band_gap_eV": 1.34, "band_gap_with_spin_orbit_eV": 0.87, "magnetic_order": "none"}, "notes_on_the_results": {"notes": ["The remaining notes are on the crystal's structure and ground state.", "Another structure of this formula, one from the Materials Project in space group P4/nmm, lies 72 meV per atom below the crystal."]}, "run_times": {"this_property": ["HSE06 single point with band energies, 2 runs (10 atoms): 16 s (16 k-points, bands at 4 k-points) and 35 s (75 k-points, bands at 9 k-points) on 16 vCPUs (AMD EPYC).", "HSE06+SOC single point with band energies (10 atoms, 16 k-points, bands at 4 k-points): 1.7 min on 16 vCPUs (AMD EPYC).", "Together these used 41 vCPU-minutes."]}}